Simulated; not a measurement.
{"formula": "Ba2LaIr", "space_group": "R3m", "property": "Bader charges", "method": {"name": "r²SCAN, with Bader's analysis of the density", "program": "our DFT code", "known_error": "In our tests on over 100 crystals, our DFT code's and VASP's mean charges of an element differed by 0.01 e in the median, and by about 0.3 e at most, in perchlorates, where our DFT code's match a calculation with all the electrons."}, "notes": ["Sites are numbered by element in the order of the structure's list, and are given only where an element's atoms differ by 0.05 e or more.", "A Bader charge is not an oxidation state: in a salt it's usually smaller, and in an alloy it also counts how the atoms share the space.", "Our own script averages the atoms' charges, and gives any maximum of the density on a bond between two like atoms of a non-metal or metalloid to those atoms.", "Electrons between the atoms, as in an electride, count as an atom's unless the density has a maximum there.", "The values leave out spin–orbit coupling.", "The remaining notes are on the crystal's structure and ground state.", "r²SCAN can give a metal moments that are too large, or that the real one lacks, and can choose the wrong order."], "values": {"mean_charges_e": {"Ba": 0.49, "La": 0.96, "Ir": -1.94}, "charges_of_unlike_sites_e": {"Ba1": 0.91, "Ba2": 0.08}, "mean_basin_volumes_Å3": {"Ba": 51.7, "La": 37.0, "Ir": 40.0}}, "structure": {"cell": {"a": 4.389, "c": 32.425}, "sites": [["Ba", "3a", 0, 0, 0], ["Ba", "3a", 0, 0, 0.2103], ["La", "3a", 0, 0, 0.4298], ["Ir", "3a", 0, 0, 0.7244]], "relaxed_in": "r²SCAN", "starting_structure": "a calculated one from the Alexandria database"}, "ground_state": {"method": "r²SCAN", "program": "our DFT code", "energy_above_hull_meV_per_atom": null, "magnetic_order": "ferromagnetic", "kind_of_order_is_decided_in_this_method": false}, "run_times": {"this_property": ["Our DFT code, r²SCAN single point with Bader charges (4 atoms, 1,250 k-points, spin-polarised): 84 s on 16 vCPUs (Intel Xeon)."]}}